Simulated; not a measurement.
{"formula": "NaNiO2", "space_group": "C2/m", "property": "the elastic constants, and the bulk, shear and Young's moduli", "method": {"name": "small strains, starting from the crystal as relaxed in optB86b-vdW", "program": "VASP 6.6.1", "run_in": "optB86b-vdW", "as_run": ["VASP strained the relaxed crystal, in optB86b-vdW."], "in_general": "The cell is strained slightly along each independent direction, its atoms are relaxed, and the elastic constants are read from the stresses, in the ground state's own method and magnetic order. The moduli are Hill's means for a dense polycrystal at 0 K. They say how a perfect crystal gives at first, and nothing of when it yields or breaks. Our DFT code, VASP or ABINIT gives the forces and stresses, and our own scripts fit the constants to them. Outside our DFT code they also relax the atoms, and they correct VASP's stress for its cutoff.", "caveats": ["The ground state's runs didn't search the filling of the open d or f shell, so a state of lower energy, perhaps with a gap, may have been missed."]}, "notes": ["VASP strained the relaxed crystal, in optB86b-vdW."], "values": {"bulk_modulus_in_GPa": null, "shear_modulus_in_GPa": null, "Young's_modulus_in_GPa": null}, "structure": {"cell": {"a": 5.403, "b": 2.844, "c": 5.546, "beta": 111.05}, "sites": [["Na", "2a", 0, 0, 0], ["Ni", "2d", 0, 0.5, 0.5], ["O", "4i", 0.2128, 0, 0.6961]], "relaxed_in": "optB86b-vdW", "starting_structure": "a measured one from the Crystallography Open Database"}, "notes_on_the_results": {"notes": ["Stiffness: no result. A strained cell's calculation didn't finish."]}, "run_times": {"this_calculation": ["The learned potential PET-OMat, finite-difference Hessian to precondition DFT's relaxation, 5 runs (4 atoms): 7 to 8 s each on 4 vCPUs (AMD EPYC), summing to 39 s.", "VASP, optB86b-vdW relaxation in a fixed cell for the elastic constants, 4 runs (4 atoms, 26×26×26 k-mesh, spin-polarised): from 2.2 h to 3.3 h (both of those: 3 steps) on 16 vCPUs (AMD EPYC), summing to 11 h.", "VASP, optB86b-vdW relaxation in a fixed cell for the elastic constants, unfinished (4 atoms, 26×26×26 k-mesh, spin-polarised): 76 min on 32 vCPUs (AMD EPYC).", "Together these used 222 vCPU-hours."]}}